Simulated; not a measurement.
{"formula": "La2Ni4AuSn3", "space_group": "P-4m2", "property": "orbital make-up of the electronic states", "method": {"name": "r²SCAN, with Löwdin's projections of the states", "program": "our DFT code", "known_error": "In our tests on 61 crystals, our DFT code and VASP agreed within 0.05 eV on a centre and 1 point on a share nine times in ten, but another choice of orbitals often changes a share by 10 to 60% of itself, and typically moves a centre by 0.1 eV, or by 0.3 for an early metal's d and 0.7 for a metal's p."}, "notes": ["Our DFT code projects the states on free atoms' orbitals, made orthogonal by Löwdin's method, and our own script averages over energy, so counts and shares are approximate.", "A shell's centre is the mean energy of the middle 80% of its filled states, over all its element's atoms, and its marks are the means around their 10% and 90% points. Its count includes its share of the bonds, so a formally empty shell has one too.", "Energies are from the Fermi level, and states are counted down to −12 eV, or −17 for La 5d, Sn 5s and Sn 5p. A shell may have gaps between its marks, so its centre is a mean and needn't be a level. Weight in a distant band can pull a mark far out, and the centre too.", "Densities of states are of both spins, and are converged to about 5%, except beside narrow peaks and in dips. Those at the Fermi level are averaged over about 0.1 eV, so beside a steep edge they take in its tail.", "The rest of the states lies in shells that aren't named, such as most elements' outer s, or in no orbital, as between the atoms. Most metals' empty p shells aren't projected on, so their neighbours' counts and shares take in part of that weight.", "The d shell of La is wide enough to take in part of the neighbours' states, so its weight in the filled states and at the Fermi level can be too high.", "The f shell of La is empty in the free atom, so its count is mixed in from other states, and its weight in the filled states and at the Fermi level depends much on the projection.", "These states are calculated without spin–orbit coupling, which would split Au 5d and Sn 5p."], "values": {"filled_shells": {"La 5d": {"electrons_per_atom": 2.2, "centre_eV": -2.43, "lower_mark_eV": -6.8, "upper_mark_eV": -0.3}, "La 4f": {"electrons_per_atom": 0.2, "centre_eV": -1.68, "lower_mark_eV": -4.6, "upper_mark_eV": -0.2}, "Ni 3d": {"electrons_per_atom": 8.9, "centre_eV": -1.59, "lower_mark_eV": -2.8, "upper_mark_eV": -0.7}, "Au 5d": {"electrons_per_atom": 9.6, "centre_eV": -4.81, "lower_mark_eV": -5.4, "upper_mark_eV": -2.7}, "Sn 5s": {"electrons_per_atom": 1.4, "centre_eV": -7.76, "lower_mark_eV": -8.9, "upper_mark_eV": -3.7}, "Sn 5p": {"electrons_per_atom": 3.0, "centre_eV": -2.77, "lower_mark_eV": -5.1, "upper_mark_eV": -0.6}}, "states_at_the_fermi_level_per_eV_per_atom": 0.72, "mean_states_per_eV_per_atom_in_ranges_from_the_fermi_level": {"−1.5 to 0 eV": 1.54, "−0.3 to 0 eV": 0.74, "0 to 0.3 eV": 0.64, "0 to 1.5 eV": 0.49}, "shares_at_the_fermi_level_percent": {"Ni 3d": 41, "Sn 5p": 23, "La 5d": 22, "La 4f": 3, "Au 5d": 2, "Sn 5s": 2, "the rest": 8}, "states_at_the_fermi_level_per_eV_per_atom_of_its_element": {"La 5d": 0.79, "La 4f": 0.09, "Ni 3d": 0.73, "Au 5d": 0.16, "Sn 5s": 0.044, "Sn 5p": 0.55}}, "structure": {"cell": {"a": 4.458, "c": 10.043}, "sites": [["La", "2g", 0, 0.5, 0.2471], ["Ni", "1a", 0, 0, 0], ["Ni", "1b", 0.5, 0.5, 0], ["Ni", "2g", 0, 0.5, 0.6277], ["Au", "1c", 0.5, 0.5, 0.5], ["Sn", "1d", 0, 0, 0.5], ["Sn", "2g", 0, 0.5, 0.8771]], "relaxed_in": "r²SCAN", "starting_structure": "a calculated one from the Alexandria database"}, "ground_state": {"method": "r²SCAN", "program": "our DFT code", "energy_above_hull_meV_per_atom": 57, "magnetic_order": "none"}, "notes_on_the_results": {"notes": ["Within 1.5 eV of the Fermi level the density of states, per eV and atom and averaged over about 0.1 eV, is highest (4.07) at −1.45 eV. It stays above half of that from −1.73 to −1.18 eV, which reaches beyond those 1.5 eV. Within 1.5 eV of the Fermi level it is lowest (0.40) at +1.35 eV."]}, "run_times": {"this_property": ["Our DFT code, r²SCAN single point with density of states (10 atoms, 256 k-points, 1,575-point k-mesh for the density of states): 42 s on 16 vCPUs (AMD EPYC)."]}}